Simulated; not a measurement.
{"formula": "BaLaCoNbO6", "space_group": "P1", "property": "magnetic ordering temperature, exchange couplings and magnons", "method": {"name": "r²SCAN+U (U = 2.3 eV on Co) fit to collinear orders' energies, with a classical Monte Carlo", "program": "The DFT code and UppASD 6.0.2", "known_error": "On oxides and fluorides with a U it was mostly too low, and came within a quarter of the measured ordering temperature for 7 of 9 in our first test but only 1 of 11 in a second, where it gave 0.1 to 2 times the measured one, and it was far too high for a ferromagnetic iodide."}, "notes": ["The couplings are from the energies of collinear orders, with the relaxed crystal held. 28 runs were made, in cells of up to 40 atoms. The k-meshes have 16 to 36 points.", "The magnons are from linear spin-wave theory without anisotropy.", "The Curie–Weiss temperature is much rougher than an ordering temperature, and can have the wrong sign where couplings compete.", "A coupling's neighbours are the number of such pairs that an atom of its first site has, on average.", "With the same couplings, quantum spins S would have mean-field and Curie–Weiss temperatures (S + 1)/S times as large as these classical ones.", "With a U the couplings and magnons may still be too strong. Classical spins order too low, which can hide that in the temperature.", "The remaining notes are on the crystal's structure and ground state.", "In our tests on oxides, the gap in r²SCAN with a U missed measured ones by 0.5 eV on average, and was about as often too wide as too narrow.", "r²SCAN+U can choose the wrong magnetic order, or give one to a crystal that really has none."], "values": {"neel_temperature_K": 14, "mean_field_temperature_K": 18, "curie_weiss_temperature_K": -21, "model_keeps_the_order": true, "magnon_bandwidth_meV": 3.4, "fastest_magnon_speed_km_per_s": 2.5, "slowest_magnon_speed_km_per_s": 1.9, "mean_spins_with_what_they_induce_μB": {"Co": 3.0}, "chief_couplings": [{"pair": "Co–Co", "distance_Å": 5.7, "neighbours": 2, "spins": "opposed", "J_meV": -0.18}, {"pair": "Co–Co", "distance_Å": 5.7, "neighbours": 2, "spins": "parallel", "J_meV": -0.17}, {"pair": "Co–Co", "distance_Å": 5.73, "neighbours": 2, "spins": "opposed", "J_meV": -0.18}, {"pair": "Co–Co", "distance_Å": 5.73, "neighbours": 2, "spins": "opposed", "J_meV": -0.06}, {"pair": "Co–Co", "distance_Å": 5.73, "neighbours": 2, "spins": "parallel", "J_meV": -0.05}, {"pair": "Co–Co", "distance_Å": 5.73, "neighbours": 2, "spins": "parallel", "J_meV": 0.04}, {"pair": "Co–Co", "distance_Å": 8.05, "neighbours": 2, "spins": "opposed", "J_meV": -0.59}, {"pair": "Co–Co", "distance_Å": 8.07, "neighbours": 2, "spins": "opposed", "J_meV": -0.64}, {"pair": "Co–Co", "distance_Å": 8.15, "neighbours": 2, "spins": "opposed", "J_meV": -0.87}]}, "structure": {"cell": {"a": 5.691, "b": 5.704, "c": 5.729, "alpha": 119.77, "beta": 119.71, "gamma": 90.15}, "sites": [["Ba", "1a", 0, 0, 0], ["La", "1a", 0.4925, 0.5171, 0.0044], ["Co", "1a", 0.2523, 0.7521, 0.5028], ["Nb", "1a", 0.7529, 0.2512, 0.5019], ["O", "1a", 0.0313, 0.4478, 0.496], ["O", "1a", 0.032, 0.505, 0.988], ["O", "1a", 0.4921, 0.97, 0.0157], ["O", "1a", 0.498, 0.0973, 0.5784], ["O", "1a", 0.5379, 0.5172, 0.4672], ["O", "1a", 0.9293, 0.9413, 0.4674]], "relaxed_in": "r²SCAN+U (U = 2.3 eV on Co)", "starting_structure": "a calculated one from the Alexandria database"}, "ground_state": {"method": "r²SCAN+U", "program": "dft", "energy_above_hull_meV_per_atom": 26, "magnetic_order": "antiferromagnetic"}, "notes_on_the_results": {"notes": ["They are fitted to E = −Σ J e·e over pairs of unit vectors, so a positive J favours parallel spins. There are 9 couplings, out to 8.2 Å, which take in those of longer bonds. The fit misses the energies by 0.01 meV per spin, where those energies span 5.1 meV per spin.", "All of one atom's couplings add up to: Co +4.68 meV. In such a sum each counts as positive where it favours this order. In the model, parallel spins lie 5.0 meV per spin above this order, with the structure held.", "In the model this order is stable against every small turn, so no spiral, canting or other order lies lower."]}, "run_times": {"this_property": ["r²SCAN+U single point, 28 runs (spin-polarised): from 11 s (20 atoms, 32 k-points) to 44 s (40 atoms, 3×3×3 k-mesh) on 16 vCPUs, summing to 11 min.", "UppASD, classical Heisenberg Monte Carlo temperature scan with the model's ground state and spin waves (2 spins and 18 couplings per cell, supercells of some thousands of spins): 23 s on 16 vCPUs (AMD EPYC).", "Together these used 3.0 vCPU-hours."]}}